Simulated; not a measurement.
{"formula": "SrGeOS2", "space_group": "P2_12_12_1", "property": "spin–orbit splittings at the band edges", "method": {"name": "r²SCAN with spin–orbit coupling", "program": "dft", "known_error": "In our tests on 11 semiconductors with no atom heavier than tellurium, r²SCAN's split-off energies were typically 5% under the measured ones (in Carrier and Wei, arXiv:cond-mat/0403409), while its gaps are usually too narrow, and its spin splittings have had only one test against measurement (Sakano et al., arXiv:1205.3005)."}, "notes": ["The bands, and so the gap, were made self-consistent with spin–orbit coupling, with no atom moved.", "The remaining notes are on the crystal's structure and ground state.", "The gap in r²SCAN is typically 20 to 30% too narrow, by our tests."], "values": {"r²SCAN_gap_without_the_coupling_eV": 3.74, "r²SCAN_gap_with_the_coupling_eV": 3.74, "valence_top_at": "Γ", "conduction_bottom_at": "Γ", "valence_spin_splitting_meV": 0, "valence_spin_splitting_coefficient_α_eV_Å": "under 0.05", "conduction_spin_splitting_meV": 0, "conduction_spin_splitting_coefficient_α_eV_Å": "under 0.05"}, "measured": ["Measured: band gap 3.9 eV (298 K, UV-vis diffuse reflectance)."], "structure": {"cell": {"a": 4.69, "b": 8.106, "c": 12.205}, "sites": [["Sr", "4a", 0.1114, 0.0799, 0.1434], ["Ge", "4a", 0.2392, 0.3436, 0.5687], ["O", "4a", 0.022, 0.823, 0.0372], ["S", "4a", 0.0909, 0.4158, 0.0312], ["S", "4a", 0.1086, 0.2622, 0.7299]], "relaxed_in": "r²SCAN", "starting_structure": "a guess, made by putting other elements into another crystal's structure, and relaxing or resizing it with learned potentials"}, "ground_state": {"method": "r²SCAN", "program": "dft", "energy_above_hull_meV_per_atom": 0, "magnetic_order": "none"}, "notes_on_the_results": {"notes": ["Without the coupling, neither edge is a threefold level that lies clear of the other bands, so no split-off energy is given.", "Spins at the valence edge: the band's two branches lie within 1 meV of each other. Near Γ they have no splitting that is linear in k, or one with a coefficient under 0.05 eV Å. The fit gives about 0.023, which is too small to be resolved here.", "Spins at the conduction edge: the band's two branches lie within 1 meV of each other. Near Γ they have no splitting that is linear in k, or one with a coefficient under 0.05 eV Å. The fit gives about 0.007, which is too small to be resolved here."]}, "run_times": {"this_property": ["r²SCAN+SOC single point with band energies (20 atoms, 24 k-points, with a search for the band edges over many further k-points): 2.9 min on 16 vCPUs (AMD EPYC)."]}}